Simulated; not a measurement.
{"formula": "Pd2Pt8Ga", "space_group": "C2/m", "property": "electric field gradients and quadrupole couplings", "method": {"name": "r²SCAN", "program": "our DFT code", "known_error": "In our tests on 74 crystals, 83 quadrupole couplings of various elements lay typically 10% from the measured ones, and within 25% four times in five, though small ones can be far off."}, "notes": ["The gradients are for atoms at rest. Vzz is the tensor's principal value of largest size. A coupling is the size of eQVzz/h, for the isotope's tabulated quadrupole moment Q (Stone, IAEA, INDC(NDS)-0833, 2021). A site's number counts its element's sites in the structure's order. The gradients are calculated with harder PAW data than usual, which can change the gradients at elements other than Pt by about a tenth.", "Spin–orbit coupling is left out, which can move the gradients at and beside Pt. In our tests it moved some heavy elements' by next to nothing, and Bi's in Bi₂Se₃ by over half."], "caution": "Some of these results are doubtful; see the notes after them.", "structure": {"cell": {"a": 14.147, "b": 3.926, "c": 6.202, "beta": 105.49}, "sites": [["Pd", "4i", 0.276, 0, 0.3675], ["Pt", "4i", 0.0897, 0, 0.4379], ["Pt", "4i", 0.18, 0, 0.9106], ["Pt", "4i", 0.367, 0, 0.8269], ["Pt", "4i", 0.4545, 0, 0.2749], ["Ga", "2a", 0, 0, 0]], "relaxed_in": "r²SCAN", "starting_structure": "a calculated one from the Alexandria database"}, "values": {"sites": {"Pd": {"Vzz_1e21_V_per_m2": 1.55, "asymmetry": 0.26, "isotope": "105Pd", "quadrupole_coupling_size_MHz": 24.7, "highest_NQR_line_MHz": 7.32}, "Ga": {"Vzz_1e21_V_per_m2": -2.21, "asymmetry": 0.32, "isotope": "69Ga", "quadrupole_coupling_size_MHz": 9.14, "highest_NQR_line_MHz": 4.65}}}, "ground_state": {"method": "r²SCAN", "program": "our DFT code", "energy_above_hull_meV_per_atom": 14, "magnetic_order": "none"}, "notes_on_the_results": {"notes": ["At Pt1, a coarser mesh of k-points changes the gradient by 14%.", "At Pt2, a coarser mesh of k-points changes the gradient by 6%.", "By Löwdin's projections, Pt2's d orbitals hold 8.97 electrons, and dxy + dx²−y² − (dxz + dyz)/2 − dz² is −0.04, with z along the axis of Vzz; Pt3's d orbitals hold 8.95 electrons, and dxy + dx²−y² − (dxz + dyz)/2 − dz² is +0.09, with z along the axis of Vzz; Pt4's d orbitals hold 8.95 electrons, and dxy + dx²−y² − (dxz + dyz)/2 − dz² is +0.08, with z along the axis of Vzz. These counts move charge from anions to cations, so they compare only between sites with like neighbours, and to about 0.03 electron. A positive imbalance makes Vzz more positive, but uneven p orbitals, which aren't counted, often outweigh it.", "The gradient at Pd, Pt1, Pt2, Pt3 and Pt4 is what is left of large parts that cancel. In our repeats of gradients over 0.3 × 10²¹ V/m² that passed our other checks, our DFT code's and VASP's sizes differed by over a quarter at 3 of 36 sites of Pd and 12 of 55 of Pt.", "At Pd and Ga, a coarser mesh of k-points may change the gradient by up to a quarter, or by 0.04 × 10²¹ V/m² where it is small.", "Where the asymmetry is near 1, Vzz's sign and axis say little."]}, "run_times": {"this_property": ["Our DFT code, r²SCAN single point with electric field gradients, 2 runs (11 atoms, 800 eV cutoff): 26 s (600 k-points) and 87 s (1,250 k-points) on 16 vCPUs (AMD EPYC).", "Our DFT code, r²SCAN single point (11 atoms, 600 k-points): 23 s on 16 vCPUs (AMD EPYC).", "Together these used 36 vCPU-minutes."]}}